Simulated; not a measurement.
{"formula": "YAg2SbS4", "space_group": "P2/m", "property": "elastic stiffness", "method": {"name": "r²SCAN, from the stresses under strains of about 1% with the atoms relaxed, at 0 K", "program": "dft", "known_error": "In our tests of r²SCAN on semiconductors and insulators without moments, the bulk modulus was typically 6% from the measured one (167 crystals), and the shear modulus 4%, mostly too high (57)."}, "notes": ["The constants are the independent ones, in Voigt's notation, with x along a and y in the plane of a and b.", "The first three moduli are a polycrystal's, as Hill's means of Reuss's and Voigt's bounds, and they give the sound speeds and the Debye temperature. The hydrostatic bulk modulus is a single crystal's, in the limit of zero pressure. The minimum conductivity is Cahill's estimate of what vibrations alone would carry in the same solid fully disordered, at high temperature, and isn't the crystal's.", "An elastically stable crystal can still have unstable vibrations.", "The values leave out spin–orbit coupling.", "The remaining notes are on the crystal's structure and ground state.", "r²SCAN puts Cu's and Ag's filled d levels too high, so such a compound's gap is typically 0.6 to 1.1 eV too narrow, and can close."], "caution": "Some of these results are doubtful; see the notes after them.", "structure": {"cell": {"a": 6.645, "b": 3.972, "c": 6.937, "beta": 110.98}, "sites": [["Ag", "1a", 0, 0, 0], ["Ag", "1f", 0, 0.5, 0.5], ["Y", "1e", 0.5, 0.5, 0], ["Sb", "1g", 0.5, 0, 0.5], ["S", "2m", 0.259, 0, 0.7496], ["S", "2n", 0.2531, 0.5, 0.2466]], "relaxed_in": "r²SCAN", "starting_structure": "a calculated one from the Alexandria database"}, "values": {"bulk_modulus_GPa": 68.9, "shear_modulus_GPa": 18.9, "young_modulus_GPa": 51.9, "poisson_ratio": 0.37, "elastically_stable": true, "elastic_constants_GPa": {"C11": 73.7, "C12": 50.9, "C13": 55.9, "C22": 129, "C23": 55.9, "C33": 115, "C44": 28.7, "C55": 16.5, "C66": 13.0, "C15": 3.6, "C25": -0.9, "C35": -11.9, "C46": -8.8}, "density_g_per_cm3": 5.39, "hydrostatic_bulk_modulus_GPa": 66.3, "bulk_modulus_bounds_GPa": [66.3, 71.5], "shear_modulus_bounds_GPa": [15.7, 22.0], "universal_anisotropy_index": 2.1, "bulk_over_shear_modulus": 3.65, "young_moduli_along_x_y_z_GPa": [36.6, 89.9, 57.8], "linear_compressibilities_along_x_y_z_per_TPa": [9.64, 2.81, 2.63], "longitudinal_sound_speed_km_per_s": 4.18, "transverse_sound_speed_km_per_s": 1.87, "mean_sound_speed_km_per_s": 2.11, "debye_temperature_K": 227, "minimum_lattice_thermal_conductivity_W_per_m_K": 0.57}, "ground_state": {"method": "r²SCAN", "program": "dft", "energy_above_hull_meV_per_atom": 53, "magnetic_order": "none"}, "notes_on_the_results": {"notes": ["The crystal is so anisotropic that its polycrystal's shear modulus, and what follows from that, is only a rough guide."]}, "run_times": {"this_property": ["r²SCAN relaxation in a fixed cell for the elastic constants, 9 runs (8 atoms, 320 k-points): from 9 s (1 step) to 38 s (3 steps) on 16 vCPUs, summing to 2.4 min."]}}